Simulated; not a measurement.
{"formula": "ScSbO4", "space_group": "Cmmm", "property": "lattice thermal conductivity", "of": {"temperature_K": 300}, "method": {"name": "the phonons' Boltzmann equation with three-phonon, four-phonon and isotope scattering, and wave-like tunnelling between branches, on forces from r²SCAN", "program": "The DFT code, phono3py 4.13 and FourPhonon 1.3, with our own scripts for the force constants", "known_error": "In our test of r²SCAN near 300 K on 44 crystals that are bonded in three dimensions, it lay typically 13% above single crystals' measured values and 50% above polycrystals', and one in ten was off by a factor of 2."}, "notes": ["The conductivity is a mean over directions, for the perfect lattice as it is at 0 K, whether or not that survives to this temperature.", "The force constants were fitted to the forces in 156 randomly displaced supercells, with Born charges found by perturbation theory with r²SCAN.", "The strongest bonds set the cubic forces' share, which says little of a loosely held atom.", "The carriers' medians are weighted by the heat that each mode carries, and that of the free path needn't be the product of the other two. These medians follow whichever modes still carry the heat, so more scattering can raise them.", "The carriers' speed along a direction is only its part that way, and the figures that name no direction are of the mean.", "Branches are counted from the lowest at each wavevector.", "The phonons' mesh has 2,142 wavevectors, and a listed mode's share of the heat is that of all its equivalent wavevectors together. The modes nearest Γ also stand for the longer waves that the mesh misses, so their shares, and those of the lowest frequencies, depend on the mesh.", "Tunnelling between branches is in the conductivity, and is left out of the shares of the heat and of the medians.", "The grains' walls are taken to scatter every phonon. The values by axis within one grain include tunnelling.", "The crystal is taken as perfectly ordered, and any mixing of its elements on one kind of site, as in a solid solution, would usually lower the conductivity, and greatly if their masses differ widely.", "An element's sites are numbered in the order in which the structure lists them.", "Wavevectors q are in the reciprocal axes of the conventional cell.", "The values leave out spin–orbit coupling.", "The remaining notes are on the crystal's structure and ground state.", "The gap in r²SCAN is typically 20 to 30% too narrow, by our tests."], "values": {"conductivity_W_per_m_K": 35, "conductivity_by_axis_W_per_m_K": {"a": 32, "b": 20, "c": 52}, "isotopically_pure_conductivity_W_per_m_K": 35, "conductivity_in_100_nm_grains_W_per_m_K": 19, "conductivity_by_axis_within_one_100_nm_grain_W_per_m_K": {"a": 15, "b": 11, "c": 31}, "frequency_below_which_heat_is_carried_in_100_nm_grains_cm-1": {"50%": 149, "90%": 343}, "percent_of_heat_by_the_lowest_three_branches_in_100_nm_grains": 61, "lattice_thermal_diffusivity_mm2_per_s": 14, "isochoric_heat_capacity_MJ_per_m3_K": 2.57, "heat_carriers": {"median_free_path_nm": 64, "median_speed_km_per_s": 4.2, "median_lifetime_ps": 15, "percent_of_heat_capacity_that_carries_half_the_heat": 2.1}, "heat_carriers_along_the_best_direction": {"median_speed_km_per_s": 3.8, "median_lifetime_ps": 10, "percent_of_heat_capacity_that_carries_half_the_heat": 2.0}, "heat_carriers_along_the_worst_direction": {"median_speed_km_per_s": 2.7, "median_lifetime_ps": 15, "percent_of_heat_capacity_that_carries_half_the_heat": 0.91}, "frequency_below_which_heat_is_carried_cm-1": {"50%": 108, "90%": 291}, "percent_of_heat_by_frequency_cm-1": {"0 to 50": 17, "50 to 100": 28, "100 to 150": 23, "150 to 200": 11, "200 to 250": 7, "250 to 300": 5, "300 to 350": 4, "350 to 400": 2, "over 400": 3}, "percent_of_heat_by_branch": {"1": 29, "2": 25, "3": 22, "4": 5, "5": 6, "6": 2, "7 to 18": 11}, "modes_that_carry_the_most_heat": [{"branch": 3, "at": "q = (0, 0, 1/17)", "equivalent_wavevectors": 2, "frequency_cm-1": 56, "speed_km_per_s": 8.8, "lifetime_ps": 130, "percent_of_heat": 2.9}, {"branch": 1, "at": "q = (1/9, 0, 0)", "equivalent_wavevectors": 2, "frequency_cm-1": 15, "speed_km_per_s": 2.7, "lifetime_ps": 1000, "percent_of_heat": 1.8}, {"branch": 3, "at": "q = (1/9, 1/7, 1/17)", "equivalent_wavevectors": 8, "frequency_cm-1": 81, "speed_km_per_s": 7.7, "lifetime_ps": 32, "percent_of_heat": 1.7}, {"branch": 1, "at": "q = (0, 0, 1/17)", "equivalent_wavevectors": 2, "frequency_cm-1": 24, "speed_km_per_s": 3.8, "lifetime_ps": 390, "percent_of_heat": 1.6}, {"branch": 1, "at": "q = (1/9, 0, 1/17)", "equivalent_wavevectors": 4, "frequency_cm-1": 28, "speed_km_per_s": 3.5, "lifetime_ps": 270, "percent_of_heat": 1.6}, {"branch": 2, "at": "q = (0, 1/7, 0)", "equivalent_wavevectors": 2, "frequency_cm-1": 26, "speed_km_per_s": 3.7, "lifetime_ps": 340, "percent_of_heat": 1.5}, {"branch": 2, "at": "q = (1/9, 0, 0)", "equivalent_wavevectors": 2, "frequency_cm-1": 28, "speed_km_per_s": 4.8, "lifetime_ps": 240, "percent_of_heat": 1.4}, {"branch": 3, "at": "q = (1/9, 0, 1/17)", "equivalent_wavevectors": 4, "frequency_cm-1": 74, "speed_km_per_s": 8.5, "lifetime_ps": 39, "percent_of_heat": 1.3}], "heat_capacity_weighted_anharmonic_linewidth_percent_of_frequency": 0.94, "cubic_forces_at_classical_thermal_displacements_percent_of_harmonic": 13, "four_phonon_percent_of_heat_carrying_phonons_scattering": 4, "tunnelling_percent_of_conductivity": 1}, "structure": {"cell": {"a": 6.598, "b": 6.88, "c": 3.136}, "sites": [["Sc", "2a", 0, 0, 0], ["Sb", "2c", 0.5, 0, 0.5], ["O", "4h", 0.205, 0, 0.5], ["O", "4i", 0, 0.3129, 0]], "relaxed_in": "r²SCAN", "starting_structure": "a calculated one, made by putting other elements into a structure from the Materials Project or the Crystallography Open Database and relaxing it with the learned potential PET-OMat"}, "ground_state": {"method": "r²SCAN", "program": "dft", "energy_above_hull_meV_per_atom": 0, "magnetic_order": "none"}, "notes_on_the_results": {"notes": ["The conductivity would be 4% higher without four-phonon scattering, and unchanged in the relaxation-time approximation.", "Our own correction for the longest sound waves, which phono3py's mesh samples poorly, gives 10% of the conductivity.", "By the fitted force constants, the lowest optical mode at Γ is 124 cm⁻¹, with 100% of its kinetic energy on O (55% on O1 and 45% on O2); and the lowest mode of the waves that double the cell, at the zone-boundary point q = (1, 0, 0), is 84 cm⁻¹, moving the atoms mostly along a, with 60% of its kinetic energy on Sb, 20% on Sc and 20% on O (13% on O1). A mode can be low because its atoms are heavy, so these shares needn't show which atom is held most loosely.", "A separate calculation of its harmonic spectrum, by frozen waves, found no imaginary mode at its own wavevectors."]}, "run_times": {"this_property": ["Drawing of randomly displaced supercells: 1 s on 4 vCPUs (AMD EPYC).", "r²SCAN single point, 160 runs: from 6 s (18 atoms, 12 k-points) to 23 s (30 atoms, 3×3×3 k-mesh) on 4 vCPUs (AMD EPYC), summing to 31 min.", "r²SCAN DFPT permittivity and Born charges with their ground state (6 atoms, 192 k-points, further k-points of its own for the field's response): 22 s on 4 vCPUs (AMD EPYC).", "phono3py and FourPhonon, phonon Boltzmann transport with three-phonon scattering and randomly sampled four-phonon processes, after a fit of force constants to given forces (6 atoms, 2,142 three-phonon q-points): 4.8 min on 16 vCPUs (AMD EPYC).", "Together these used 3.4 vCPU-hours."]}}